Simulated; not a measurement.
{"case": "In in place of Si at the interface of NiSi₂(001) on Si(001)", "method": "The results below are calculated by density functional theory, and not measured. Each follows the name of its functional. The learned potential PET-MAD relaxed 165 starting structures. From its lowest and displacements of the best, r²SCAN in our DFT code (PAW, 500 eV, Gaussian smearing of 0.1 eV) relaxed 16 to 0.02 eV/Å on a shifted 3×3 k-mesh, and gave the listed sites' values on 6×6. The slab has a dipole correction. Its two ends are held, at the distance that PET-MAD's relaxation or else the clean cell gave, unless r²SCAN's stress across it was over 0.3 GPa and so reset that. HSE06, also in our DFT code, ran on the whole cell at r²SCAN's structures. Its value is its difference from r²SCAN on 4×4, added to r²SCAN's. Taking that on 3×3 instead moves the energies and shifts that are given by up to 0.04 eV. For 4 of HSE06's sites our DFT code warned that a state with a gap or unpaired electrons might lie lower, which wasn't pursued. Band edges are the bulk crystal's in the same functional, placed in the cell by the potential at its atoms. For the lower density, only each region's lowest site, and any undistorted rival of a distorted one, were relaxed again by r²SCAN in a wider cell, with spin where they had it and values on 3×3. The meshes leave a change of under about 0.03 eV between the densities unresolved. A site has spin only where a moment is given. Nothing has spin–orbit coupling.", "check_against_measurements": "This method failed its check against measurements: r²SCAN missed 14 segregation and partition energies at silicides and germanides by 0.46 eV (root mean square), against 0.28 eV for guessing zero, though nearly all of those rest on one study each and about half weren't at equilibrium. Its shifts at the lowest site missed 22 measured changes in the effective barrier, mostly at unknown densities of dopant, by 0.26 eV, against 0.29 eV for guessing no change, and had the right sign for only 11 of the 15 that were 0.1 eV or more. No measurement tested the segregation energy from the semiconductor's interior, which site is lowest, the barriers themselves, or any value in HSE06 or at the lower density.", "numerical_checks": "In 24 cases at contacts, r²SCAN single points in VASP came within 0.08 eV of our DFT code's for one segregation energy each and any shift, and a finer k-mesh moved those by up to 0.04 eV. A longer search found no lower site for that energy but for a form of Se in Si that only a dense sheet can take. A slab thinner by a fifth moved four dopants' energies at one contact by up to 0.07 eV from the semiconductor's interior and 0.13 eV from the metal's.", "limits": "This is one ordered interface at 0 K, with one dopant atom in each cell. It has no steps, dislocations, vacancies, clusters or second phases, which can dominate a real sample, and nothing tests whether so much of the dopant would dissolve.", "interface": "Calculated figures here are r²SCAN's, unless another method is named. NiSi₂ (fluorite type, space group Fm-3m, with a = 5.39 Å before straining) is laid with its (001) face on Si(001), and its [1 0 0] direction along the semiconductor's [1 0 0]. The semiconductor has r²SCAN's own lattice, and the contact is strained to fit it, by +1.1% both along that direction and across it. The Si ends in a plane of 4 Si, with 2 bonds between those atoms. The next plane has 4 Ni, and the one over it 8 Si. The bonds from the semiconductor to the contact, up to 1.2 times the sum of the covalent radii, are 12 Si–Ni of 2.35 to 2.36 Å and 4 Si–Si of 2.52 Å. Each Ni atom at the interface has seven Si neighbours. The slab has 30 Å of the semiconductor under 16 Å of the contact. The contact's far face is held on the strained crystal's sites, and is bare. Hydrogen closes every bond of the semiconductor's far face. The learned potential PET-MAD searched over where each crystal ends and how the two lie, with single atoms of Ni and Si added or removed, and r²SCAN relaxed 7 of its lowest structures. The lowest of those was taken. Short anneals with that potential then found no lower arrangement of the same atoms. The search may have missed a lower structure, and kept only abrupt ones, so any mixing or further reaction of the two crystals is left out. The structure wasn't compared with a measured one.", "definitions": "The segregation energy is that of the cell with In on the lowest site found at the interface, less that with it on the lowest found in one side's interior, both in place of Si. It is negative where the dopant prefers the interface, which reaches from about 3.8 Å under the boundary to 3.8 Å over it. The boundary is the height at which Si, below, meets NiSi₂. The energies in sites count from that lowest site at the interface. Every cell is neutral and has one dopant, so in an interior too the dopants form a sheet. Its carriers can pass to the other side, 1 to 2 nm away, so that reference isn't a bulk crystal's at a set Fermi level. The shift is the doped cell's barrier for electrons less the clean cell's, from the electrostatic potential at the deep atoms of each side, so that it includes any band bending in the first 1 to 2 nm. The barrier for holes changes by as much the other way. A barrier lies between the Fermi level and a band edge of bulk Si, and is negative where the Fermi level is in that band. In was also tried in place of Ni or as an interstitial, with DFT only where the potential put that near the lowest. Sites that replace different atoms are compared at the chemical potentials that the crystals Si and NiSi₂ set.", "dopant_density_in_1e14_per_cm2": 1.69, "segregation_energy_eV": {"from the interior of Si": {"r2SCAN": -0.73, "HSE06": -1.04}, "from the interior of NiSi₂": {"r2SCAN": -0.21, "HSE06": -0.23}}, "electron_barrier_shift_eV": {"r2SCAN": -0.05, "HSE06": -0.05}, "lowest_site_at_the_interface": {"relaxed_in": "r2SCAN", "place": "the second atomic layer of NiSi₂", "sort": "in place of Si", "height_over_the_boundary_A": 1.5, "neighbours": "4 Ni at 2.46 to 2.64 Å and 4 Si at 2.78 Å", "replaces_atom": 110}, "partition_energy_eV": {"inside NiSi₂ less inside Si": {"r2SCAN": -0.53, "HSE06": -0.81}}, "barriers_eV": {"r2SCAN": {"clean": {"for electrons": 0.22, "for holes": 0.56}, "doped": {"for electrons": 0.17, "for holes": 0.61}}, "HSE06": {"clean": {"for electrons": 0.33, "for holes": 0.82}, "doped": {"for electrons": 0.28, "for holes": 0.87}}}, "at_a_lower_density_in_r2SCAN": {"dopant_density_in_1e14_per_cm2": 0.84, "segregation_energy_eV": {"from the interior of Si": -0.81, "from the interior of NiSi₂": -0.22}, "electron_barrier_shift_eV": 0.0, "neighbours_at_the_interface": "4 Ni at 2.43 to 2.65 Å and 4 Si at 2.78 Å"}, "sites": [{"relaxed_in": "r2SCAN", "place": "the interior of Si", "sort": "in place of Si", "height_over_the_boundary_A": -16.7, "neighbours": "4 Si at 2.52 to 2.54 Å", "replaces_atom": 43, "counts_as_the_interface": false, "energy_eV": {"r2SCAN": 0.73, "HSE06": 1.04}, "raises_the_upper_ends_levels_against_the_lowers_by_eV": {"r2SCAN": -0.4}}, {"relaxed_in": "r2SCAN", "place": "the seventh atomic layer of Si", "sort": "in place of Si", "height_over_the_boundary_A": -8.6, "neighbours": "4 Si at 2.51 to 2.53 Å", "replaces_atom": 60, "counts_as_the_interface": false, "energy_eV": {"r2SCAN": 0.67}, "raises_the_upper_ends_levels_against_the_lowers_by_eV": {"r2SCAN": -0.4}}, {"relaxed_in": "r2SCAN", "place": "the third atomic layer of Si", "sort": "in place of Si", "height_over_the_boundary_A": -3.2, "neighbours": "4 Si at 2.51 to 2.57 Å", "replaces_atom": 86, "counts_as_the_interface": true, "energy_eV": {"r2SCAN": 0.36, "HSE06": 0.56}, "electron_barrier_shift_eV": {"r2SCAN": 0.26, "HSE06": 0.35}}, {"relaxed_in": "r2SCAN", "place": "the second atomic layer of Si", "sort": "in place of Si", "height_over_the_boundary_A": -1.9, "neighbours": "4 Si at 2.45 to 2.59 Å and 1 Ni at 2.61 Å", "replaces_atom": 87, "counts_as_the_interface": true, "energy_eV": {"r2SCAN": 0.23}, "electron_barrier_shift_eV": {"r2SCAN": 0.2}}, {"relaxed_in": "r2SCAN", "place": "the first atomic layer of Si", "sort": "in place of Si", "height_over_the_boundary_A": -0.8, "neighbours": "4 Si at 2.52 to 2.76 Å and 2 Ni at 2.57 Å", "replaces_atom": 88, "counts_as_the_interface": true, "energy_eV": {"r2SCAN": 0.36}, "electron_barrier_shift_eV": {"r2SCAN": 0.08}}, {"relaxed_in": "r2SCAN", "place": "the second atomic layer of NiSi₂", "sort": "in place of Si", "height_over_the_boundary_A": 1.5, "neighbours": "4 Ni at 2.46 to 2.64 Å and 4 Si at 2.78 Å", "replaces_atom": 110, "counts_as_the_interface": true, "energy_eV": {"r2SCAN": 0.0, "HSE06": 0.0}, "electron_barrier_shift_eV": {"r2SCAN": -0.05, "HSE06": -0.05}}, {"relaxed_in": "r2SCAN", "place": "the second atomic layer of NiSi₂", "sort": "in place of Si", "height_over_the_boundary_A": 1.7, "neighbours": "4 Ni at 2.48 to 2.53 Å and 5 Si at 2.78 to 2.83 Å", "replaces_atom": 103, "counts_as_the_interface": true, "energy_eV": {"r2SCAN": 0.2}, "electron_barrier_shift_eV": {"r2SCAN": -0.05}}, {"relaxed_in": "r2SCAN", "place": "the interior of NiSi₂", "sort": "in place of Si", "height_over_the_boundary_A": 9.7, "neighbours": "4 Ni at 2.47 to 2.48 Å and 6 Si at 2.71 to 2.76 Å", "replaces_atom": 132, "counts_as_the_interface": false, "energy_eV": {"r2SCAN": 0.21, "HSE06": 0.23}}], "change_in_an_electrons_potential_energy": {"about": "In r²SCAN, with the dopant on that lowest site: the median over the other atoms in slices of 4 Å, against the deep atoms of Si.", "height_over_the_boundary_A": [-30, -26, -22, -18, -14, -10, -6, -2, 2, 6, 10, 14, 16], "eV": [0.0, 0.0, 0.0, 0.0, 0.0, 0.0, 0.0, -0.01, 0.04, 0.06, 0.05, 0.04, 0.04]}, "structures": {"about": "Cartesian positions in Å, both relaxed in r²SCAN. The doped one has the lowest site at the interface, and began from PET-MAD's relaxed structure. Atoms count from 1.", "cell": [[7.6993, 0.0, 0.0], [0.0, 7.6993, 0.0], [0.0, 0.0, 61.0305]], "boundary_z": 38.14, "held_atoms": [1, 2, 9, 10, 17, 18, 25, 26, 33, 34, 35, 36, 37, 38, 39, 40, 138, 139, 140, 150, 151, 152, 162, 163, 164, 174, 175, 176], "clean": ["Si 1.605 5.766 7.875", "Si 1.954 7.692 9.158", "Si 3.874 3.843 10.519", "Si 3.837 5.768 11.878", "Si 5.762 1.918 13.238", "Si 5.764 3.843 14.598", "Si 7.689 7.693 15.960", "Si 7.689 1.918 17.321", "Si 1.605 1.918 7.873", "Si 1.954 3.842 9.160", "Si 3.874 7.692 10.517", "Si 3.837 1.917 11.878", "Si 5.762 5.768 13.238", "Si 5.764 7.693 14.599", "Si 7.689 3.843 15.959", "Si 7.689 5.768 17.320", "Si 5.455 5.767 7.873", "Si 5.803 7.692 9.158", "Si 0.024 3.843 10.519", "Si 7.687 5.768 11.878", "Si 1.912 1.918 13.238", "Si 1.915 3.843 14.598", "Si 3.840 7.693 15.960", "Si 3.839 1.918 17.321", "Si 5.455 1.919 7.874", "Si 5.803 3.843 9.160", "Si 0.025 7.692 10.517", "Si 7.687 1.918 11.877", "Si 1.912 5.768 13.238", "Si 1.915 7.693 14.599", "Si 3.840 3.843 15.959", "Si 3.839 5.768 17.320", "H 0.132 5.765 7.675", "H 2.170 5.764 6.501", "H 2.172 1.920 6.500", "H 0.132 1.916 7.671", "H 3.982 5.768 7.669", "H 6.023 5.765 6.500", "H 3.982 1.919 7.673", "H 6.021 1.920 6.501", "Si 1.915 5.768 18.681", "Si 1.914 7.693 20.042", "Si 3.839 3.845 21.403", "Si 3.839 5.769 22.766", "Si 5.764 1.919 24.123", "Si 5.764 3.841 25.486", "Si 7.689 -0.001 26.847", "Si 7.689 1.920 28.216", "Si 1.914 5.770 29.558", "Si 1.915 7.683 30.930", "Si 3.839 3.857 32.290", "Si 1.915 1.919 18.682", "Si 1.914 3.844 20.042", "Si 3.839 7.692 21.403", "Si 3.839 1.919 22.762", "Si 5.764 5.769 24.128", "Si 5.764 7.696 25.486", "Si 7.689 3.841 26.847", "Si 7.689 5.769 28.200", "Si 1.914 1.920 29.580", "Si 1.915 3.857 30.930", "Si 3.839 7.684 32.290", "Si 5.764 5.768 18.681", "Si 5.764 7.692 20.042", "Si 7.689 3.845 21.403", "Si 7.689 5.769 22.766", "Si 1.914 1.919 24.123", "Si 1.914 3.841 25.486", "Si 3.839 -0.001 26.847", "Si 3.839 1.920 28.216", "Si 5.764 5.770 29.558", "Si 5.764 7.683 30.930", "Si 7.689 3.857 32.290", "Si 5.764 1.919 18.682", "Si 5.764 3.844 20.042", "Si 7.689 7.692 21.403", "Si 7.689 1.919 22.762", "Si 1.914 5.769 24.128", "Si 1.914 7.696 25.486", "Si 3.839 3.841 26.847", "Si 3.839 5.769 28.200", "Si 5.764 1.920 29.580", "Si 5.764 3.857 30.930", "Si 7.689 7.684 32.290", "Si 3.840 5.770 33.678", "Si 5.764 1.921 34.971", "Si 5.764 3.827 36.367", "Si 7.689 0.737 37.565", "Si 3.839 1.921 33.624", "Si 5.764 5.771 35.049", "Si 5.764 0.015 36.367", "Si 7.689 3.105 37.565", "Si 7.689 5.770 33.678", "Si 1.915 1.921 34.971", "Si 1.915 3.827 36.367", "Si 3.840 0.737 37.565", "Si 7.689 1.921 33.624", "Si 1.915 5.771 35.049", "Si 1.915 0.015 36.367", "Si 3.840 3.104 37.565", "Ni 1.915 0.035 38.733", "Si 3.840 7.684 39.985", "Si 1.915 1.921 40.026", "Ni 7.689 5.771 41.336", "Si 1.915 5.771 42.599", "Si 7.689 7.688 42.652", "Ni 5.764 3.857 43.964", "Ni 1.915 3.807 38.733", "Si 3.840 3.857 39.985", "Si 1.915 5.770 39.889", "Ni 7.689 1.921 41.373", "Si 1.915 1.921 42.646", "Si 7.689 3.854 42.652", "Ni 5.764 7.684 43.964", "Ni 5.764 0.035 38.733", "Si 7.689 7.684 39.985", "Si 5.764 1.921 40.026", "Ni 3.840 5.771 41.336", "Si 5.764 5.771 42.599", "Si 3.840 7.688 42.652", "Ni 1.915 3.857 43.964", "Ni 5.764 3.807 38.733", "Si 7.689 3.857 39.985", "Si 5.765 5.770 39.889", "Ni 3.840 1.921 41.373", "Si 5.764 1.921 42.646", "Si 3.840 3.854 42.652", "Ni 1.915 7.684 43.964", "Si 7.689 3.852 45.272", "Si 5.765 5.771 45.273", "Ni 3.840 1.921 46.573", "Si 5.765 1.921 47.893", "Si 3.840 3.845 47.899", "Ni 1.915 -0.001 49.179", "Si 3.840 7.697 50.515", "Si 1.915 1.921 50.517", "Ni 7.690 5.771 51.781", "Si 1.915 5.771 53.204", "Si 7.689 7.696 53.204", "Ni 5.765 3.846 54.531", "Si 7.689 7.689 45.272", "Si 5.764 1.921 45.265", "Ni 3.840 5.771 46.588", "Si 5.765 5.771 47.899", "Si 3.840 7.696 47.899", "Ni 1.915 3.843 49.179", "Si 3.840 3.844 50.515", "Si 1.915 5.771 50.514", "Ni 7.690 1.921 51.784", "Si 1.915 1.921 53.204", "Si 7.689 3.846 53.204", "Ni 5.765 7.695 54.531", "Si 3.840 3.852 45.272", "Si 1.915 5.771 45.273", "Ni 7.689 1.921 46.573", "Si 1.915 1.921 47.893", "Si 7.689 3.845 47.899", "Ni 5.765 -0.001 49.179", "Si 7.689 7.697 50.515", "Si 5.765 1.921 50.517", "Ni 3.840 5.771 51.781", "Si 5.765 5.771 53.204", "Si 3.840 7.696 53.204", "Ni 1.915 3.846 54.531", "Si 3.840 7.689 45.272", "Si 1.915 1.921 45.265", "Ni 7.689 5.771 46.588", "Si 1.915 5.771 47.899", "Si 7.689 7.696 47.899", "Ni 5.765 3.843 49.179", "Si 7.689 3.844 50.515", "Si 5.765 5.771 50.514", "Ni 3.840 1.921 51.784", "Si 5.765 1.921 53.204", "Si 3.840 3.846 53.204", "Ni 1.915 7.695 54.531"], "doped": ["Si 1.605 5.766 7.751", "Si 1.954 7.692 9.034", "Si 3.874 3.843 10.397", "Si 3.836 5.768 11.757", "Si 5.762 1.919 13.118", "Si 5.763 3.844 14.480", "Si 7.687 7.695 15.843", "Si 7.686 1.920 17.206", "Si 1.605 1.918 7.749", "Si 1.954 3.842 9.036", "Si 3.874 7.693 10.395", "Si 3.837 1.918 11.757", "Si 5.762 5.769 13.118", "Si 5.763 7.694 14.481", "Si 7.688 3.845 15.843", "Si 7.686 5.770 17.205", "Si 5.455 5.767 7.749", "Si 5.803 7.692 9.034", "Si 0.025 3.843 10.396", "Si 7.686 5.768 11.757", "Si 1.912 1.919 13.118", "Si 1.913 3.844 14.480", "Si 3.838 7.695 15.843", "Si 3.836 1.920 17.206", "Si 5.455 1.919 7.750", "Si 5.803 3.843 9.036", "Si 0.025 7.693 10.395", "Si 7.686 1.918 11.756", "Si 1.912 5.769 13.119", "Si 1.913 7.694 14.481", "Si 3.838 3.845 15.843", "Si 3.836 5.770 17.204", "H 0.132 5.765 7.551", "H 2.170 5.764 6.377", "H 2.172 1.920 6.376", "H 0.132 1.916 7.547", "H 3.982 5.768 7.545", "H 6.023 5.765 6.376", "H 3.982 1.919 7.549", "H 6.021 1.920 6.377", "Si 1.912 5.770 18.567", "Si 1.911 7.695 19.930", "Si 3.835 3.848 21.292", "Si 3.834 5.771 22.657", "Si 5.759 1.922 24.014", "Si 5.758 3.843 25.379", "Si 7.682 0.002 26.742", "Si 7.679 1.922 28.114", "Si 1.907 5.771 29.454", "Si 1.906 7.684 30.827", "Si 3.829 3.862 32.191", "Si 1.912 1.921 18.568", "Si 1.910 3.846 19.930", "Si 3.835 7.695 21.292", "Si 3.834 1.922 22.653", "Si 5.759 5.771 24.020", "Si 5.758 7.699 25.379", "Si 7.682 3.842 26.742", "Si 7.682 5.771 28.094", "Si 1.907 1.922 29.477", "Si 1.906 3.859 30.827", "Si 3.830 7.680 32.191", "Si 5.761 5.770 18.567", "Si 5.760 7.694 19.930", "Si 7.685 3.848 21.292", "Si 7.684 5.771 22.657", "Si 1.909 1.922 24.014", "Si 1.908 3.842 25.380", "Si 3.833 0.002 26.742", "Si 3.833 1.922 28.115", "Si 5.757 5.771 29.450", "Si 5.756 7.677 30.830", "Si 7.682 3.862 32.191", "Si 5.761 1.921 18.568", "Si 5.760 3.847 19.930", "Si 7.685 7.695 21.292", "Si 7.684 1.922 22.652", "Si 1.909 5.771 24.021", "Si 1.908 7.700 25.380", "Si 3.833 3.842 26.742", "Si 3.831 5.772 28.094", "Si 5.756 1.922 29.485", "Si 5.756 3.866 30.830", "Si 7.683 7.680 32.191", "Si 3.818 5.771 33.589", "Si 5.757 1.922 34.876", "Si 5.759 3.845 36.262", "Si 7.646 0.756 37.457", "Si 3.838 1.922 33.516", "Si 5.757 5.772 34.936", "Si 5.757 0.000 36.262", "Si 7.646 3.090 37.457", "Si 7.696 5.771 33.589", "Si 1.908 1.922 34.846", "Si 1.909 3.796 36.276", "Si 3.872 0.755 37.457", "Si 7.676 1.922 33.516", "Si 1.908 5.772 34.996", "Si 1.907 0.048 36.276", "Si 3.872 3.089 37.458", "Ni 1.908 0.328 38.595", "Si 3.854 7.733 39.926", "Si 1.910 1.923 40.136", "Ni 7.639 5.773 41.327", "Si 1.911 5.773 42.570", "Si 7.678 7.678 42.638", "Ni 5.760 3.862 43.974", "Ni 1.910 3.518 38.595", "Si 3.853 3.812 39.926", "In 1.911 5.773 39.571", "Ni 7.654 1.924 41.374", "Si 1.910 1.923 42.652", "Si 7.678 3.868 42.638", "Ni 5.760 7.684 43.974", "Ni 5.759 0.041 38.662", "Si 7.667 7.733 39.925", "Si 5.760 1.924 39.980", "Ni 3.883 5.773 41.327", "Si 5.761 5.773 42.595", "Si 3.843 7.678 42.639", "Ni 1.910 3.851 43.953", "Ni 5.759 3.807 38.662", "Si 7.666 3.813 39.925", "Si 5.762 5.774 39.851", "Ni 3.865 1.923 41.374", "Si 5.759 1.923 42.661", "Si 3.843 3.868 42.638", "Ni 1.910 7.695 43.953", "Si 7.689 3.853 45.267", "Si 5.762 5.773 45.274", "Ni 3.836 1.922 46.573", "Si 5.762 1.922 47.889", "Si 3.837 3.847 47.894", "Ni 1.914 0.000 49.179", "Si 3.840 7.696 50.512", "Si 1.915 1.922 50.516", "Ni 7.689 5.771 51.780", "Si 1.915 5.771 53.204", "Si 7.689 7.696 53.204", "Ni 5.765 3.846 54.531", "Si 7.689 7.691 45.267", "Si 5.762 1.923 45.268", "Ni 3.830 5.772 46.581", "Si 5.762 5.771 47.888", "Si 3.837 7.696 47.893", "Ni 1.914 3.843 49.179", "Si 3.839 3.846 50.512", "Si 1.915 5.771 50.512", "Ni 7.688 1.921 51.782", "Si 1.915 1.921 53.204", "Si 7.689 3.846 53.204", "Ni 5.765 7.695 54.531", "Si 3.832 3.853 45.267", "Si 1.912 5.773 45.247", "Ni 7.688 1.922 46.573", "Si 1.913 1.922 47.891", "Si 7.690 3.847 47.894", "Ni 5.764 -0.004 49.174", "Si 7.689 7.696 50.512", "Si 5.765 1.922 50.512", "Ni 3.840 5.771 51.780", "Si 5.765 5.771 53.204", "Si 3.840 7.696 53.204", "Ni 1.915 3.846 54.531", "Si 3.832 7.691 45.267", "Si 1.912 1.923 45.265", "Ni 7.694 5.772 46.581", "Si 1.913 5.771 47.896", "Si 7.690 7.696 47.894", "Ni 5.764 3.847 49.174", "Si 7.689 3.846 50.512", "Si 5.765 5.771 50.512", "Ni 3.841 1.921 51.782", "Si 5.765 1.921 53.204", "Si 3.840 3.846 53.204", "Ni 1.915 7.695 54.531"]}, "run_times": ["r²SCAN relaxation in our DFT code, 21 runs (176 to 352 atoms): 193 to 1,192 s each on 16 vCPUs (AMD EPYC, Intel Xeon).", "search of the dopant's sites with the learned potential PET-MAD (176 atoms): 555 s on 16 vCPUs (Intel Xeon).", "r²SCAN single point in our DFT code, 24 runs (2 to 352 atoms): 3 to 659 s each on 16 vCPUs (AMD EPYC).", "HSE06 single point in our DFT code, 5 runs (176 atoms): 393 to 982 s each on 60 vCPUs (AMD EPYC, Intel Xeon).", "HSE06 single point in our DFT code, 5 runs (176 atoms): 366 to 482 s each on 32 vCPUs (AMD EPYC).", "r²SCAN single point in our DFT code, 3 runs (352 atoms): 340 to 814 s each on 32 vCPUs (AMD EPYC).", "r²SCAN band edges of a bulk crystal in our DFT code, 2 runs (2 atoms): 5 s each on 16 vCPUs (AMD EPYC).", "HSE06 band edges of a bulk crystal in our DFT code (2 atoms): 7 s on 16 vCPUs (AMD EPYC)."]}